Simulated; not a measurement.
{"formula": "Zn2Sn2AsP3", "space_group": "C2", "property": "electric field gradients and quadrupole couplings", "method": {"name": "r²SCAN", "program": "dft", "known_error": "In our tests on 74 crystals, 83 quadrupole couplings of various elements lay typically 10% from the measured ones, and within 25% four times in five, though small ones can be far off."}, "notes": ["The gradients are for atoms at rest. Vzz is the tensor's principal value of largest size. A coupling is the size of eQVzz/h, for the isotope's tabulated quadrupole moment Q (Stone, IAEA, INDC(NDS)-0833, 2021). A site's number counts its element's sites in the structure's order.", "Spin–orbit coupling is left out, which can move the gradients at and beside Sn. In our tests it moved some heavy elements' by next to nothing, and Bi's in Bi₂Se₃ by over half."], "values": {"sites": {"Zn": {"Vzz_1e21_V_per_m2": 1.46, "asymmetry": 0.2, "isotope": "67Zn", "quadrupole_coupling_size_MHz": 4.3, "highest_NQR_line_MHz": 1.28}, "Sn": {"Vzz_1e21_V_per_m2": -0.77, "asymmetry": 0.39}, "As": {"Vzz_1e21_V_per_m2": -17.2, "asymmetry": 0.55, "Vzz_axis": "at 32° to its shortest bond (to Zn)", "isotope": "75As", "quadrupole_coupling_size_MHz": 129, "highest_NQR_line_MHz": 67.7}, "P1": {"Vzz_1e21_V_per_m2": -6.45, "asymmetry": 0.72}, "P2": {"Vzz_1e21_V_per_m2": -6.59, "asymmetry": 0.65}}}, "structure": {"cell": {"a": 12.779, "b": 5.695, "c": 5.709, "beta": 116.54}, "sites": [["Zn", "4c", 0.1292, 0, 0.8696], ["Sn", "4c", 0.1258, 0.5119, 0.3793], ["As", "2a", 0, 0.2292, 0], ["P", "2b", 0, 0.7795, 0.5], ["P", "4c", 0.2501, 0.258, 0.7694]], "relaxed_in": "r²SCAN", "starting_structure": "a calculated one from the Open Quantum Materials Database"}, "ground_state": {"method": "r²SCAN", "program": "dft", "energy_above_hull_meV_per_atom": 3, "magnetic_order": "none"}, "notes_on_the_results": {"notes": ["By Löwdin's projections, As's p orbital along the axis of Vzz holds 1.61 electrons, and the two across it 1.21 each on average. These counts move charge from anions to cations, so they compare only between sites with like neighbours, and to about 0.03 electron. They can explain a change of tens of percent in a gradient, but no smaller one.", "The remaining notes are on the crystal's structure and ground state.", "At its size, the gap in r²SCAN is typically 20 to 40% too narrow, by our tests, and can be under half the real one."]}, "run_times": {"this_property": ["r²SCAN single point with electric field gradients (8 atoms, 200 k-points): 9 s on 4 vCPUs (AMD EPYC).", "r²SCAN single point (8 atoms, 200 k-points): 12 s on 4 vCPUs (AMD EPYC).", "Together these used 84 vCPU-seconds."]}}